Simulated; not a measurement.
{"formula": "HfTa5Mn6", "space_group": "Cmmm", "property": "electric field gradients and quadrupole couplings", "method": {"name": "r²SCAN", "program": "dft", "known_error": "In our tests on 74 crystals, 83 quadrupole couplings of various elements lay typically 10% from the measured ones, and within 25% four times in five, though small ones can be far off."}, "notes": ["Spin–orbit coupling is left out, which can move the gradients at and beside Hf and Ta. In our tests it moved some heavy elements' by next to nothing, and Bi's in Bi₂Se₃ by over half."], "caution": "Some of these results are doubtful; see the notes after them.", "structure": {"cell": {"a": 4.323, "b": 12.968, "c": 6.122}, "sites": [["Hf", "2a", 0, 0, 0], ["Ta", "2d", 0, 0, 0.5], ["Ta", "4i", 0, 0.3325, 0], ["Ta", "4j", 0, 0.3333, 0.5], ["Mn", "4l", 0, 0.5, 0.255], ["Mn", "8n", 0, 0.1689, 0.2525]], "relaxed_in": "r²SCAN", "starting_structure": "a guess, made by putting other elements into another crystal's structure, and relaxing or resizing it with learned potentials"}, "values": {"sites": null}, "ground_state": {"method": "r²SCAN", "program": "dft", "energy_above_hull_meV_per_atom": 31, "magnetic_order": "none"}, "notes_on_the_results": {"notes": ["The gradients are for atoms at rest. Vzz is the tensor's principal value of largest size, in 10²¹ V/m², and η its asymmetry. C_Q is the size of eQVzz/h, for ⁵⁵Mn, which has spin 5/2 and Q = +330 mb (Stone, IAEA, INDC(NDS)-0833, 2021). A site's number counts its element's sites in the structure's order. None is given as a value, since a gradient at Mn didn't settle.", "The gradient at Mn1 didn't settle, since its Vzz of about −0.40 changes by 0.13 on a coarser mesh of k-points.", "The gradient at Mn2 didn't settle, since its Vzz of about +0.40 changes by 0.12 on a coarser mesh of k-points.", "Vzz at other sites: Hf +1.19, Ta1 +3.04 (with η = 0.97, so of unsure sign), Ta2 −1.26, Ta3 +0.84. Vzz at Hf, Ta2 and Ta3 is unsure, since it changes much with the k-points.", "At another element's site that isn't called unsure, a coarser mesh of k-points may change the gradient by up to a quarter, or by 0.04 × 10²¹ V/m² where it is small."]}, "run_times": {"this_property": ["r²SCAN single point with electric field gradients, 2 runs (12 atoms): 13 s (540 k-points) and 46 s (1,050 k-points) on 16 vCPUs (Intel Xeon)."]}}